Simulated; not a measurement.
{"formula": "ZrCu3", "space_group": "Fm-3m", "property": "plasma frequency and Fermi velocity", "method": {"name": "r²SCAN", "program": "The DFT code and BoltzTraP2 26.3.1", "known_error": "In our tests on 28 metals, its plasma frequencies missed the measured ones by 13% in the median and were mostly too high, most of all in the magnets Fe and FeSn, at 1.7 and 2.6 times the measured."}, "notes": ["BoltzTraP2 interpolated the bands from 120 irreducible k-points. The sums over the Fermi surface are at 300 K, without spin–orbit coupling. The plasma frequency is Drude's, unscreened. All electrons are taken to have one mean free path λ, which isn't calculated. Correlations that make electrons heavier are left out."], "caution": "The crystal's structure or ground state is in some doubt; see the notes after the results.", "values": {"plasma_frequency_eV": 5.23, "rms_fermi_velocity_1e5_m_per_s": 4.68, "resistivity_times_mean_free_path_1e-16_ohm_m2": 8.89}, "structure": {"cell": {"a": 6.101}, "sites": [["Zr", "4a", 0, 0, 0], ["Cu", "4b", 0.5, 0.5, 0.5], ["Cu", "8c", 0.25, 0.25, 0.25]], "relaxed_in": "r²SCAN", "starting_structure": "a calculated one from the Alexandria database"}, "ground_state": {"method": "r²SCAN", "program": "dft", "energy_above_hull_meV_per_atom": 88, "magnetic_order": "none"}, "notes_on_the_results": {"notes": ["On their own k-mesh, these sums have 0.68 states per eV and atom at the Fermi level.", "The remaining notes are on the crystal's structure and ground state.", "Another structure of this formula, one built by analogy in space group Pmmn, lies 43 meV per atom below the crystal."]}, "run_times": {"this_property": ["r²SCAN single point with band energies, 3 runs (4 atoms, 9×9×9 k-mesh): from 6 s (bands at 56 k-points) to 13 s (bands at 320 k-points) on 4 vCPUs (Intel Xeon), summing to 26 s.", "BoltzTraP2, band interpolation and Boltzmann transport, 2 runs (4 atoms, 4 bands): 8 s (56 irreducible k-points) and 8 s (120 irreducible k-points) on 4 vCPUs (AMD EPYC).", "Together these used 2.8 vCPU-minutes."]}}